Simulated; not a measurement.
{"step": "cyclo[C(CHCH2)CHCHCHCH]* → cyclo[C(CCH2)CHCHCHCH]* + H*", "covered_by": "Si*, 16 in the cell, or 15.3 a nm²", "face": "δ-Ni₂Si(100)", "about": "Part of a network of reactions for the thermal atomic layer deposition of Ni2Si on itself. The slab was cut from the crystal at rev-vdW-DF2's lattice (a = 5.016, b = 3.715, c = 7.040 Å), and is 6.9 Å thick, with its lowest 44% of atoms held and Ni outermost. In rev-vdW-DF2 it had the lowest surface energy, by only 1 to 3%, of 57 endings of 9 low-index faces that aren't polar, each in its smallest cell, at chemical potentials midway between those of the film's equilibria with its two neighbouring solids. In rev-vdW-DF2's tests of this slab with Cl, CO and an adatom, a finer k-mesh than the energies' moved an energy of adsorption by up to 0.007 eV (0.5%), a wider cell (where the site was the same) by 0.009 eV (0.7%), and more held layers by 0.07 eV (5.0%), where the percentages are of those energies' mean size. The film is taken to be this form of the crystal, though it may grow in another, or be amorphous.", "method": "Plane-wave PAW DFT in our DFT code. rev-vdW-DF2 made the structures and vibrations, from starts that learned potentials proposed, and r²SCAN+rVV10, optB88-vdW and RPBE are single points on those structures. optB88-vdW is close kin to rev-vdW-DF2, so their agreement shows little. RPBE has no dispersion, so it binds large fragments too weakly, to the slab and to each other. A star marks what is adsorbed. Energies are electronic, with no zero-point energy unless they say so. PET-MAD ran with D3 dispersion. The slab is Ni48Si24, with its lowest 32 atoms held, in a cell of 1.05 nm² by 27.5 Å, with a dipole correction. Its k-mesh is 2×2 shifted for structures and 3×3 for energies, which are extrapolated from a Gaussian smearing of 0.2 eV. Each energy had a search for lower electronic states. rev-vdW-DF2's also tested for a magnet, and the other methods have spin only where it found one. In a bond or a structure the slab's atoms are marked (s) and the layer's (l), and z is from the slab's highest atom under the layer alone. Atoms count as bonded within 1.22 times the sum of their covalent radii plus 0.1 Å, and hollows of different stacking aren't told apart. Wavenumbers are with the slab held still, so by the reduced mass the stretch of a bond to one of its atoms is too low, by up to about half where that atom is much the lighter. The layer is held still too, so the stretch of a heavy atom's bond to one of its light atoms can be several times too low. The layer serves as the surface. Its atoms stay near their places in the lowest arrangement found in which all touch the slab, and none of the slab's moves by over about 1.8 Å. Each energy is taken against that layer alone. Whatever the equation names is added to the whole layer. Whether such a layer would form, or last at a process's temperature, isn't tested here. Each reactant and product is at its lowest found, in a cell of its own with the whole layer.", "the_layer_alone_in_rev-vdW-DF2": {"copies_by_their_bonds": {"Si to 3 Ni and 2 Si": 5, "Si to 1 Ni": 4, "Si to 2 Ni": 3, "Si to 2 Ni and 1 Si": 2, "Si to 3 Ni and 3 Si": 1, "Si to 3 Ni": 1}, "contacts_of_bonding_length_between_copies": {"Si–Si": 23}}, "search": "The learned potential PET-MAD began 18 scans and 40 guesses with the bonds half made, and refined the lowest. DFT tried 3 of its lowest paths, and a lower one may exist. Moves between sites are taken to be faster than the step.", "known_errors": ["Against 15 barriers of small molecules on Ru, Rh, Ir and NiAl, derived from measurements (three are those of functionals that match molecular beams, one of them RPBE), the mean absolute error was 0.41 eV (46% of the mean size) in rev-vdW-DF2, 0.50 (55%) in r²SCAN+rVV10, 0.35 (39%) in optB88-vdW and 0.16 (18%) in RPBE. On average rev-vdW-DF2 put the 7 from the gas 0.56 eV (77%) too low, the 5 splittings on the surface 0.29 eV (31%) too low and the 3 recombinations 0.28 eV (22%) too high. In rev-vdW-DF2, 29 differences between them of over 0.2 eV (0.87 on average) were 58% off, and 86% had the right sign. So rev-vdW-DF2 missed our pass mark (0.2 eV and 25%, with differences under 50% off and 85% right in sign). RPBE met it. Trends between faces are barely tested. No measured case had a halogen, a precursor or a large ligand, or was on Mo or a silicide.", "That check is of clean faces. Among spectators only two values were checked, water's binding among O on Ru and CO's barrier to burning among O on Rh (with 0.44 of a layer, against the measured 0.5), and the mean absolute error was 0.18 eV (20% of the mean size) in rev-vdW-DF2, 0.33 (37%) in r²SCAN+rVV10, 0.18 (21%) in optB88-vdW and 0.27 (30%) in RPBE. These are too few for a pass.", "A lower arrangement may exist. A fragment that is no step's reactant has seldom had such a start.", "Of 161 random states and tops on covered faces, a search twice as long from another seed found one lower by over 0.1 eV for 29 (18%), by 1.12 eV at most, and only a higher one for 25. It found one for 1 of the 2 that had none.", "In 14 random cases with no spin in the narrower cells, VASP's r²SCAN+rVV10 gave the saddles' heights over their two ends within 0.008 eV of this program's on average (1.0% of their mean size), and 0.04 eV at worst."], "outcome": "The top is a saddle that was converged on DFT's forces, with a negative curvature along its mode. DFT relaxations from its two sides gave the structures before and after it. Those could stop at 0.05 eV/Å, so either may be a shelf and no true minimum.", "top_above_the_reactants_eV": {"covered": {"rev-vdW-DF2": 1.73, "r²SCAN+rVV10": 1.87, "optB88-vdW": 1.71, "RPBE": 1.85, "range": "0.16 eV, 9% of their mean size (0.16 eV without RPBE)"}, "clean": {"rev-vdW-DF2": 1.1, "r²SCAN+rVV10": 1.1, "optB88-vdW": 1.2, "RPBE": 1.29}}, "top_above_the_products_eV": {"covered": {"rev-vdW-DF2": 1.41, "r²SCAN+rVV10": 1.54, "optB88-vdW": 1.36, "RPBE": 1.33, "range": "0.21 eV, 15% of their mean size (0.18 eV without RPBE)"}, "clean": {"rev-vdW-DF2": 0.2, "r²SCAN+rVV10": 0.21, "optB88-vdW": 0.18, "RPBE": 0.29}}, "reaction_energy_eV": {"covered": {"rev-vdW-DF2": 0.32, "r²SCAN+rVV10": 0.33, "optB88-vdW": 0.36, "RPBE": 0.52, "range": "0.20 eV, 52% of their mean size (0.04 eV without RPBE)", "signs": "agree"}, "clean": {"rev-vdW-DF2": 0.89, "r²SCAN+rVV10": 0.88, "optB88-vdW": 1.02, "RPBE": 0.99}}, "rise_of_the_top_from_the_clean_face_eV": {"rev-vdW-DF2": 1.69, "r²SCAN+rVV10": 1.94, "optB88-vdW": 1.47, "RPBE": 1.36, "range": "0.58 eV, 36% of their mean size (0.47 eV without RPBE)", "signs": "agree"}, "rates": {"about": "By transition-state theory, at kT/h over the highest in free energy of the top and the two sides, with no tunnelling, diffusion or count of equivalent paths. Where two fragments meet, a constant is per site, and is to be multiplied by both coverages. The adsorbate's atoms vibrate harmonically on a rigid slab, with imaginary modes and those under 50 cm⁻¹ raised to that, which understates the entropy of what is loosely bound. They leave out the layer's own vibrations and the entropy of its arrangements.", "°C": [200, 300, 400], "forward": {"rev-vdW-DF2_zero_point_change_to_the_top_eV": -0.17, "rev-vdW-DF2_prefactor_over_the_top_at_300_°C_per_s": "8.1e+12", "log10_rate_constant_per_s": {"rev-vdW-DF2": [-3.7, -0.8, 1.3], "r²SCAN+rVV10": [-5.2, -2.0, 0.3], "optB88-vdW": [-3.6, -0.6, 1.4], "RPBE": [-5.0, -1.8, 0.4], "range": [1.6, 1.4, 1.1], "range_without_RPBE": [1.6, 1.4, 1.1]}}, "backward": {"rev-vdW-DF2_zero_point_change_to_the_top_eV": -0.09, "rev-vdW-DF2_prefactor_over_the_top_at_300_°C_per_s": "5.1e+13", "log10_rate_constant_per_s": {"rev-vdW-DF2": [-0.4, 2.2, 3.9], "r²SCAN+rVV10": [-1.8, 1.0, 2.9], "optB88-vdW": [0.2, 2.6, 4.3], "RPBE": [0.5, 2.8, 4.5], "range": [2.3, 1.8, 1.6], "range_without_RPBE": [2.0, 1.6, 1.4]}}}, "in_rev-vdW-DF2": {"apart": {"cyclo[C(CHCH2)CHCHCHCH]*": "C to 1 Si (×3)", "cyclo[C(CCH2)CHCHCHCH]*": "C to 1 Si (×4)", "H*": "H to 1 Si"}, "along_the_path": {"before": {"eV_against_the_top_on_the_structures_mesh": -0.55, "parting_C4–H5_Å": 1.13, "bonded": "C to 1 Si (×3)"}, "top": {"eV_against_the_top_on_the_structures_mesh": 0.0, "parting_C4–H5_Å": 1.65, "bonded": "C to 1 Si (×3); H to 1 Si"}, "after": {"eV_against_the_top_on_the_structures_mesh": -0.8, "parting_C4–H5_Å": 4.26, "bonded": "C to 1 Si (×3); H to 1 Si"}}, "at_the_top": {"bonds_to_the_slab_Å": {"C1–Si(l)": [1.97], "C4–Si(l)": [1.89], "H5–Si(l)": [1.61], "C13–Si(l)": [1.96]}, "own_bonds_Å": {"C1–C4": 1.47, "C4–C6": 1.42, "C6–C7": 1.39, "C7–C9": 1.44, "C9–C11": 1.37, "C6–C13": 1.51, "C11–C13": 1.48}, "bader_charge_e": -2.15, "bader_charges_e": {"C1": -0.56, "C4": -0.69, "C6": -0.01, "C7": -0.04, "C9": -0.02, "C11": -0.04, "C13": -0.58}, "work_function_eV": {"the_layer_alone": 4.84, "with_it": 4.26}, "wavenumbers_cm-1": "431i 60 96 169 203 221 282 331 455 511 556 623 644 683 716 764 804 812 890 909 925 953 990 1008 1027 1039 1087 1099 1161 1203 1235 1303 1359 1365 1435 1518 2859 2899 2945 3109 3121 3136", "structure_Å": "C1 0.00 0.00 2.89; H2 1.10 0.03 3.03; H3 -0.45 0.73 3.58; C4 -0.54 -1.37 2.98; H5 -1.88 -0.78 2.23; C6 -1.23 -1.99 4.05; C7 -2.02 -1.46 5.07; H8 -2.11 -0.40 5.30; C9 -2.76 -2.51 5.70; H10 -3.45 -2.37 6.53; C11 -2.46 -3.71 5.11; H12 -2.84 -4.69 5.40; C13 -1.48 -3.48 4.03; H14 -0.55 -4.08 4.17; Si(l) -0.23 0.55 1.01; Si(l) -0.02 -2.52 1.58; Si(l) -3.01 0.25 1.71; Si(l) -1.99 -4.02 2.21"}}, "doubts": ["Some of these results are doubtful; see the notes after them."], "notes_on_the_results": {"doubts": ["cyclo[C(CCH2)CHCHCHCH]* moves an atom of the slab or the layer by 0.98 Å, so it doesn't simply lie on the face as that was cut."]}, "run_times": ["a search for a fragment's layers with the learned potential PET-MAD (97 atoms): 3,870 s on 16 vCPUs (AMD EPYC).", "anneals by molecular dynamics, and relaxations with a learned potential, and not DFT (88 atoms): 92 s on one shared H100.", "relaxations with a learned potential, and not DFT (88 atoms): 1 s on one shared H100.", "rev-vdW-DF2 relaxation of a slab in our DFT code, 5 runs (88 atoms): 44 to 94 s each on 16 vCPUs (AMD EPYC).", "rev-vdW-DF2 single point on a slab in our DFT code, with a search for lower electronic states, 4 runs (88 to 102 atoms): 26 to 534 s each on 16 vCPUs (AMD EPYC, Intel Xeon).", "a search for a fragment's poses with the learned potential PET-MAD (102 atoms): 1,438 s on 16 vCPUs (Intel Xeon).", "a search for a step's saddles with the learned potential PET-MAD (102 atoms): 761 s on 16 vCPUs (AMD EPYC).", "rev-vdW-DF2 search for a saddle and its ends in our DFT code, with the learned potential PET-MAD choosing the steps (102 atoms): 1,494 s on 16 vCPUs (Intel Xeon).", "r²SCAN+rVV10 single point on a slab in our DFT code, with a search for lower electronic states, 2 runs (88 to 102 atoms): 171 to 172 s each on 16 vCPUs (AMD EPYC).", "optB88-vdW single point on a slab in our DFT code, with a search for lower electronic states, 2 runs (88 to 102 atoms): 98 to 136 s each on 16 vCPUs (Intel Xeon).", "RPBE single point on a slab in our DFT code, with a search for lower electronic states, 2 runs (88 to 102 atoms): 87 to 89 s each on 16 vCPUs (Intel Xeon).", "rev-vdW-DF2 force constants of an adsorbate by finite differences in our DFT code, 3 runs (102 atoms): 482 to 780 s each on 16 vCPUs (AMD EPYC, Intel Xeon)."]}